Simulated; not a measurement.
{"formula": "Ba2ZrS4", "space_group": "I4/mmm", "property": "point defect", "of": {"defect": "Nb on Zr's site"}, "method": {"name": "r²SCAN+rVV10 supercell at one k-point, searched from several starting structures in PBEsol, corrected for its size, and set against HSE06's band edges", "program": "VASP 6.6.1, with our DFT code for the band edges and the permittivity, our DFT code for the search for higher spins, and pydefect 0.10.1 for the correction", "known_error": "Twenty donors' levels were 0.15 eV from measured ones on average, but the seven deeper than 0.1 eV were 0.4 off and the worst 1.4; formation energies were 0.5 eV off for Schottky and Frenkel pairs, nearly all in halides, and a like calculation of neutral oxygen vacancies was 0.8 eV off."}, "notes": ["Charges from +1 to −1 were calculated, in a supercell of 56 atoms whose images lie 9.9 Å apart. There, at one mean-value k-point, away from Γ, VASP relaxed twelve defect structures with PBEsol, and then, with r²SCAN+rVV10, the best at each charge that the defect held. A relaxation stops, often at its first step in the second functional, once it is predicted to gain under 4 meV more in the first or 8 meV in the second, and that gain is counted. One that runs out of steps may have up to 50 meV left. The size correction (after Kumagai and Oba) uses a static permittivity of 17 to 47 by axis.", "Where Nb has a partly filled d or f shell, its levels are less sure, since r²SCAN misplaces such a shell.", "Only the nearest neighbours are listed, so longer bonds may be left out."], "caution": "Some of these results are doubtful; see the notes after them.", "values": {"host_band_gap_eV": 1.36, "stable_charges": [1, 0], "further_charges_may_be_stable": true, "transition_levels": [{"charges": "+1/0", "above_valence_band_eV": 0.98, "below_conduction_band_eV": 0.37, "kind": "electron localised at the defect"}], "formation_energy_with_fermi_level_at_valence_band_top_eV": {"+1": -0.9, "0": 0.09, "-1": 2.14}, "formation_energy_with_fermi_level_in_mid_gap_eV": -0.22, "growth_for_these_energies": {"favours_the_defect": "most", "chemical_potentials_from_elements_at_0_K_eV": {"Nb": -2.74, "Zr": -4.73}, "in_equilibrium_with": ["solid BaS from the Materials Project", "solid BaNb₃S₆ (structure by analogy)", "solid Ba₈Nb₇S₂₄ from the Materials Project"]}, "unpaired_electrons": {"+1": 0, "0": 1}, "capture_of_a_carrier": {"charge_before": 0, "captures": "hole", "zero_phonon_line_eV": 0.98, "relaxation_energy_eV": 0.31, "mean_phonon_energy_meV": 31, "huang_rhys_factor": 10.3, "classical_barrier_to_nonradiative_capture_eV": 0.35, "emission_peak_if_radiative_eV": 0.67, "emission_width_at_300_K_eV": 0.32}}, "structure": {"cell": {"a": 4.959, "c": 15.761}, "sites": [["Ba", "4e", 0, 0, 0.3582], ["Zr", "2a", 0, 0, 0], ["S", "4c", 0, 0.5, 0], ["S", "4e", 0, 0, 0.1636]], "relaxed_in": "r²SCAN+rVV10", "starting_structure": "a calculated one from the Materials Project"}, "ground_state": {"method": "r²SCAN+rVV10", "program": "our DFT code", "energy_above_hull_meV_per_atom": 0, "magnetic_order": "none"}, "notes_on_the_results": {"notes": ["The perfect crystal gains by a distortion that a defect or a carrier set off in another calculation, so it is probably unstable at 0 K, and these numbers are for the undistorted form.", "Aligned by the mean electrostatic potential, HSE06's valence-band top lies 0.35 eV below r²SCAN+rVV10's, and its conduction-band bottom 0.12 eV above r²SCAN+rVV10's, whose gap is 0.89 eV with the supercell's settings. Unless it is said below, a deep level stays put while those edges move, so its depth changes by that edge's shift.", "At the level (+1/0) the electron is localised on a single Nb (one with 6 S neighbours). Its energy is taken from the orbital that it fills, in the distorted cell with that orbital empty, since r²SCAN would spread it out, and moves with the conduction-band bottom from r²SCAN to HSE06. It isn't known whether the defect can turn negative, since no starting structure put a second electron into the first one's distortion.", "At a charge of +1, it has 6 S at 2.33 to 2.55 Å, where Zr had 6 S at 2.48 to 2.58 Å. At a charge of 0 the defect has the localised electron. 58% of its orbital is on one Nb, with 24% in all on three Zr, up to 7.0 Å away. The Nb's 6 bonds to S, of 2.33 to 2.55 Å, change by between −0.11 and +0.13 Å. The Nb moves 0.20 Å relative to those neighbours.", "Where a closed shell's last filled and first empty orbitals lay close in energy and were at least partly localised, our DFT code relaxed it in r²SCAN+rVV10 both without spin and as a triplet. For the charge of −1, where they lay 0.04 eV apart, the triplet was then relaxed in VASP too, and there it lies 0.04 eV lower than the closed shell, and so takes its place. So the spin at −1 is unsure in r²SCAN+rVV10. No state with opposed spins and no net moment was sought.", "At a charge of 0 the defect can capture a hole from the valence-band top, which frees 0.98 eV. The atoms then move, by 3.5 amu^½ Å in mass-weighted distance, and give 0.31 eV to phonons, so the emission peaks at 0.67 eV. Of that relaxation, 0.17 eV is the correction for the cell's size, mostly for the ions' polarisation beyond it. The motion and its forces are only those within the cell. By the forces that set off that motion, the phonons' mean energy is 31 meV, and so the Huang–Rhys factor is 10. That makes the band 0.23 eV wide at half its height in the cold, and 0.32 eV at 300 K. The two states' parabolas cross 0.35 eV up, which is the classical barrier to capture without light. Any error in HSE06's gap passes into these energies. Stiff modes rule the phonons' mean energy, so the Huang–Rhys factor is a lower bound. This isn't the light of a transition within Nb's own d or f shells, which wasn't calculated. In our tests in GaN, this method's emission peaks were 0.15 to 0.9 eV too low.", "With the Fermi level less than 0.90 eV above the valence-band top its energy is below zero, so it would form until it had pushed the Fermi level back.", "The remaining notes are on the crystal's structure and ground state.", "At its size, the gap in r²SCAN+rVV10 is typically 20 to 40% too narrow, by our tests, and can be under half the real one."]}, "run_times": {"this_property": ["Our DFT code, r²SCAN single point, 2 runs (7 atoms): 6 s (75 k-points) and 11 s (243 k-points) on 4 vCPUs (AMD EPYC).", "Our DFT code, r²SCAN single point with band energies, 3 runs (7 atoms, 147 k-points): from 7 s (bands at 4 k-points) to 12 s (bands at 66 k-points) on 4 vCPUs (AMD EPYC), summing to 28 s.", "Our DFT code, HSE06 single point with band energies (7 atoms, 72 k-points, bands at 1 k-point): 32 s on 16 vCPUs (AMD EPYC).", "Our DFT code, r²SCAN DFPT Γ-point phonons, permittivity and Born charges with their ground state (7 atoms, 147 k-points, 1,176-point k-mesh for the density and further k-points of its own for the field's response): 52 s on 16 vCPUs (AMD EPYC).", "Our DFT code, r²SCAN DFPT Γ-point phonons with their ground state (7 atoms, 512 k-points): 44 s on 16 vCPUs (AMD EPYC).", "pydefect, finite-size charge corrections, 20 runs: 2 to 4 s each on 4 vCPUs (AMD EPYC), summing to 58 s.", "Our DFT code, r²SCAN+rVV10 relaxation of a supercell's atoms, to compare its spins, 2 runs (56 atoms, 1 k-point, 3 steps): 68 s and 3.3 min (spin-polarised) on 4 vCPUs (Intel Xeon).", "Its runs, timed or not, include those on the perfect crystal, and any on an element, but not those behind its hull of competing phases."]}}